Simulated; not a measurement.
{"title": "First ligand exchange, on amorphous SiO₂ with 4.1 OH per nm²: SiHMe(OEt)₂ binds at O–H and loses OEt as EtOH", "sort": "first ligand exchange", "process": "Steps of this sort occur in a precursor's half-cycle of atomic layer deposition. These molecules and this surface are one of many combinations that were calculated for comparison, and need not be a working process.", "equation": "O–H* + SiHMe(OEt)₂ → O–SiHMe(OEt)* + EtOH", "notation": "A star marks what is bound to the surface. Me is methyl and OEt is ethoxo.", "surface": "amorphous SiO₂ with 4.1 OH per nm²", "molecules": ["SiHMe(OEt)₂, diethoxy(methyl)silane (DEMS)", "EtOH, ethanol"], "series": [{"series": "on several surfaces: SiHMe(OEt)₂ binds at X–H and loses OEt as EtOH", "what_changes": "the surface", "here": "amorphous SiO₂ with 4.1 OH per nm²"}, {"series": "on amorphous SiO₂ with 4.1 OH per nm²: a precursor of Si binds at O–H and loses OEt as EtOH", "what_changes": "the rest of the precursor", "here": "SiHMe(OEt)₂"}, {"series": "on amorphous SiO₂ with 4.1 OH per nm²: SiHMe(OEt)₂ binds at O–H and loses L as HL", "what_changes": "which ligand L reacts", "here": "OEt"}, {"series": "on amorphous SiO₂ with 4.1 OH per nm²: SiHMe(OEt)₂ loses one OEt after another, the first as it arrives from the gas", "what_changes": "the number of ligands already lost", "here": 0}], "method": {"slab": "The slab was cut from a glass that the learned potential PET-MAD-S 1.6 quenched from the melt, and that r²SCAN+rVV10 relaxed to zero stress. Its lower part is held, and the cut bonds there are capped with H or OH. That potential chose which silanols to condense, and annealed the top, and r²SCAN+rVV10 then chose among several forms. This is one patch of 1.5 nm² of one glass, whose sites differ from each other and from other patches'. It has strained small rings, and hollows about 5 Å deep. For this record DFT relaxed all but the 34 held atoms of the slab's 101 (Si₂₉H₁₂O₆₀), in a periodic cell of 12.05 by 12.04 Å at 91° (1.45 nm²) that is 30 Å high.", "dft": "Plane-wave PAW DFT in our DFT code, with a cutoff of 540 eV (around which the plane waves fade out), the Γ point alone, Gaussian smearing of 0.01 eV and a dipole correction. Each gas is one molecule in a box, at the same cutoff. Structures were converged on r²SCAN+rVV10's own forces, to 0.03 eV/Å unless a doubt says otherwise, by our optimiser, in which a learned potential only chooses the next point. Each energy is then a single point with a search for lower electronic states, magnetic ones included. The values in HSE06-D3(BJ), rev-vdW-DF2, RPBE and ωB97M-V are such single points on r²SCAN+rVV10's structures, and not those methods' own minima or saddles. RPBE has no dispersion term, so can put a state that dispersion binds, as it does a large adsorbed molecule, far too high.", "search": "Paths were searched with the potential PET-MAD (PET-MAD-S 1.6, learned from r²SCAN without spin), with D3(BJ) added. From 14 choices of reacting atoms it relaxed 224 poses with the bonds half made, tried to climb from 32 of them to saddles, and drove the bonds from 20 other starts, and found 49 paths, repeats included. The choices were of these sorts: at an OH bonded to one Si, with that group's own hydrogen; at an OH bonded to one Si, whose proton is passed on by an OH bonded to one Si. A second learned potential made 190 further searches for saddles and relaxed 200 poses of the adsorbed gas. The path that is given began as the second potential's proposal. 9 of the lowest paths were then tried in DFT. The record gives one that runs downhill from the gas if there is one, and otherwise the lowest, preferring those without side reactions. Each saddle has a negative curvature in DFT, and was followed down on both sides. A lower path, or another reaction altogether, may exist. Any barrier between the gas and the path's start wasn't searched for in DFT.", "clusters": "A value “on a cluster” is the slab's in ωB97M-V, plus the named method's less ωB97M-V's on C5H18O3Si2, which is cut from each structure around the reacting atoms, with H on its 3 cut bonds. A gas is its own cluster. Those runs are our DFT code's, all-electron and scalar-relativistic, with the functionals in x2c-TZVPPall with added diffuse functions, and with no counterpoise correction. CCSD(T) is on restricted Hartree–Fock orbitals, with a frozen core and frozen natural orbitals, in x2c-TZVPPall, and MP2 adds the step to x2c-QZVPPall with diffuse functions, without extrapolating. Whatever the cluster leaves out, such as most of a molecule's binding by dispersion, stays the hybrid's. As a test of the cut, the change from r²SCAN+rVV10 to ωB97M-V in the barrier differs by 0.04 eV between cluster and slab, or 3% of that value.", "zero_point_terms": "They are harmonic, from the vibrations of 14 atoms at and around the reacting bonds, with all the others held. Each is for r²SCAN+rVV10's own states, and needn't suit a method whose value is between others. None is given for a value whose free molecule isn't wholly among those atoms.", "warnings": "The optimiser's points go through the program's interface for dynamics, which can warn of a trajectory's energy whenever the search jumps to an unrelated structure. A real change of electronic state at a given structure shows against its single point, and is then listed as a doubt."}, "known_errors": ["This sort of step missed our check against measurements. Against 4 measured apparent activation energies, of silanes with silica's OH and of water with Al–CH₃, with zero-point terms added, r²SCAN+rVV10 was off by 0.27 eV on average (31% of their mean size), and too low in 2. On the same structures the error was 0.26 eV (30%) in HSE06-D3(BJ), 0.28 eV (33%) in rev-vdW-DF2, 0.48 eV (56%) in RPBE. Of 5 differences over 0.3 eV between those cases, r²SCAN+rVV10 had the right sign in 3, and was off by 0.45 eV (55%) on average. One reference was measured in supercritical CO₂, and one is our slope through two measured rates. No barrier of a metal precursor, or on a nitride, was checked. As a rough test of energies, one molecule's ligand exchanges in r²SCAN+rVV10 released this share of a whole cycle's measured heat, which includes the film's condensation: 72% for Al₂O₃.", "In 97 random steps of this kind, searched with one potential, a second search with twice the tries found a path more than 0.1 eV lower, or one with no barrier, in 16, where barriers averaged 0.9 eV. Three slower ones hadn't ended, and neither search can find a mechanism that wasn't among its routes.", "On our structures, mostly of non-metals, VASP's single points repeated 133 of r²SCAN+rVV10's barriers to 0.008 eV on average (1% of their mean size), and 159 reaction energies to 0.012 eV (1%). A finer k-mesh moved such values by under 0.01 eV on average (under 1%), and by 0.17 eV at most.", "Energies are electronic ones, extrapolated to no smearing, with no zero-point, thermal or entropy terms and no spin–orbit coupling. They hold for this slab and coverage, and the slab's size wasn't varied for this case."], "reacting_bonds": {"site_and_mechanism": "at an OH bonded to one Si, with that group's own hydrogen", "bonds_to_form": ["H93–O110", "Si102–O92"], "bonds_to_break": ["O92–H93", "Si102–O110"]}, "outcome": "One saddle was found on the path.", "values": [{"quantity": "barrier", "definition": "The energy of the saddle less that of the adsorbed complex. The path itself starts 0.28 eV above the latter, and no barrier between those two was calculated.", "eV": {"r²SCAN+rVV10": 1.18, "CCSD(T) on a cluster": 1.35, "HSE06-D3(BJ)": 1.3, "rev-vdW-DF2": 1.16, "RPBE": 1.22, "ωB97M-V": 1.3}, "agreement": "The slab's 4 methods with dispersion span 0.14 eV, or 12% of r²SCAN+rVV10's value.", "zero_point_term_to_add_eV": {"r²SCAN+rVV10": -0.08}}, {"quantity": "saddle's energy from the gas", "definition": "The energy of the saddle less that of the reactants apart. It's negative where the saddle lies below the gas's level.", "eV": {"r²SCAN+rVV10": -0.07, "CCSD(T) on a cluster": 0.05, "HSE06-D3(BJ)": -0.08, "rev-vdW-DF2": -0.05, "RPBE": 1.22, "ωB97M-V": 0.0}, "agreement": "The slab's 4 methods with dispersion span 0.08 eV. RPBE, without dispersion, has the opposite sign to r²SCAN+rVV10. CCSD(T) on a cluster has the opposite sign to r²SCAN+rVV10."}, {"quantity": "reverse barrier", "definition": "The energy of the saddle less that of the path's end.", "eV": {"r²SCAN+rVV10": 1.18, "CCSD(T) on a cluster": 1.35, "HSE06-D3(BJ)": 1.27, "rev-vdW-DF2": 1.11, "RPBE": 1.12, "ωB97M-V": 1.29}, "agreement": "The slab's 4 methods with dispersion span 0.18 eV, or 15% of r²SCAN+rVV10's value.", "zero_point_term_to_add_eV": {"r²SCAN+rVV10": -0.08}}, {"quantity": "adsorption energy", "definition": "The energy of the adsorbed complex less that of the reactants apart. It's negative where the gas binds, before it reacts. Only places near the reacting sites were searched.", "eV": {"r²SCAN+rVV10": -1.25, "CCSD(T) on a cluster": -1.3, "HSE06-D3(BJ)": -1.38, "rev-vdW-DF2": -1.21, "RPBE": 0.0, "ωB97M-V": -1.3}, "agreement": "The slab's 4 methods with dispersion agree on the sign, and span 0.17 eV, or 14% of r²SCAN+rVV10's value."}, {"quantity": "reaction energy", "definition": "The energy of the products apart less that of the reactants apart. It's negative where the step releases energy. The surface after was relaxed from this path's end, and may not be in its lowest form.", "eV": {"r²SCAN+rVV10": -0.71, "CCSD(T) on a cluster": -0.75, "HSE06-D3(BJ)": -0.81, "rev-vdW-DF2": -0.65, "RPBE": -0.09, "ωB97M-V": -0.73}, "agreement": "The slab's 4 methods with dispersion agree on the sign, and span 0.16 eV, or 23% of r²SCAN+rVV10's value. RPBE, without dispersion, has the same sign as r²SCAN+rVV10."}, {"quantity": "reaction energy to the lowest product found", "definition": "The same equation's energy, to the lowest product of a separate search over sites and conformers, which a learned potential proposed and DFT relaxed. No path to that product was calculated. This case's series take this value. Its route or site, before it relaxed: at an OH bonded to one Si, with that group's own hydrogen. In it O92 is bonded to Si71 and Si102; Si102 is bonded to H103, O92, O110 and C104.", "eV": {"r²SCAN+rVV10": -0.87, "HSE06-D3(BJ)": -0.97, "rev-vdW-DF2": -0.84, "RPBE": -0.26, "ωB97M-V": -0.89}, "agreement": "The slab's 4 methods with dispersion agree on the sign, and span 0.13 eV, or 15% of r²SCAN+rVV10's value. RPBE, without dispersion, has the same sign as r²SCAN+rVV10."}, {"quantity": "reaction energy before anything leaves", "definition": "The energy of the path's end less that of the reactants apart.", "eV": {"r²SCAN+rVV10": -1.25, "CCSD(T) on a cluster": -1.3, "HSE06-D3(BJ)": -1.35, "rev-vdW-DF2": -1.16, "RPBE": 0.1, "ωB97M-V": -1.28}, "agreement": "The slab's 4 methods with dispersion agree on the sign, and span 0.19 eV, or 15% of r²SCAN+rVV10's value. RPBE, without dispersion, has the opposite sign to r²SCAN+rVV10."}, {"quantity": "desorption energy of what leaves", "definition": "The energy of the products apart less that of the path's end. It includes the surface's relaxation afterwards, and no barrier to it was searched for.", "eV": {"r²SCAN+rVV10": 0.55, "CCSD(T) on a cluster": 0.55, "HSE06-D3(BJ)": 0.54, "rev-vdW-DF2": 0.51, "RPBE": -0.19, "ωB97M-V": 0.55}, "agreement": "The slab's 4 methods with dispersion agree on the sign, and span 0.04 eV, or 7% of r²SCAN+rVV10's value. RPBE, without dispersion, has the opposite sign to r²SCAN+rVV10."}], "rate_constants": {"about": "log₁₀ of rates in s⁻¹ over one saddle at one site, by harmonic transition-state theory. Each takes its method's energies, and r²SCAN+rVV10's quantum vibrations of the atoms that the zero-point terms cover, with those under 50 cm⁻¹ raised to that. The spread is that of the methods with dispersion. It isn't the whole error, since tunnelling, other paths, anharmonic motion and the other atoms' entropy are left out. None is given where a barrier is too low for the theory, or from a molecule that the method binds by under 3kT. They haven't been checked against measurements, and aren't rates of growth or etching.", "tables": [{"of": "From the adsorbed complex over the saddle. The molecule can desorb instead, so this doesn't rank gases by how readily they react.", "rates": [{"celsius": 100, "log10_per_second": {"r²SCAN+rVV10": -2.2, "CCSD(T) on a cluster": -4.5, "HSE06-D3(BJ)": -3.9, "rev-vdW-DF2": -1.9, "RPBE": null, "ωB97M-V": -3.9}, "spread_in_decades": 2.6}, {"celsius": 200, "log10_per_second": {"r²SCAN+rVV10": 0.9, "CCSD(T) on a cluster": -0.9, "HSE06-D3(BJ)": -0.3, "rev-vdW-DF2": 1.2, "RPBE": null, "ωB97M-V": -0.4}, "spread_in_decades": 2.1}, {"celsius": 300, "log10_per_second": {"r²SCAN+rVV10": 3.0, "CCSD(T) on a cluster": 1.5, "HSE06-D3(BJ)": 1.9, "rev-vdW-DF2": 3.2, "RPBE": null, "ωB97M-V": 1.9}, "spread_in_decades": 1.7}, {"celsius": 400, "log10_per_second": {"r²SCAN+rVV10": 4.4, "CCSD(T) on a cluster": 3.2, "HSE06-D3(BJ)": 3.5, "rev-vdW-DF2": 4.6, "RPBE": null, "ωB97M-V": 3.5}, "spread_in_decades": 1.4}]}, {"of": "Backwards from the path's end over the saddle. The molecule can desorb instead, so this doesn't rank gases by how readily they react.", "rates": [{"celsius": 100, "log10_per_second": {"r²SCAN+rVV10": -2.8, "CCSD(T) on a cluster": -5.1, "HSE06-D3(BJ)": -4.0, "rev-vdW-DF2": -1.8, "RPBE": null, "ωB97M-V": -4.3}, "spread_in_decades": 3.3}, {"celsius": 200, "log10_per_second": {"r²SCAN+rVV10": 0.3, "CCSD(T) on a cluster": -1.5, "HSE06-D3(BJ)": -0.6, "rev-vdW-DF2": 1.1, "RPBE": null, "ωB97M-V": -0.8}, "spread_in_decades": 2.6}, {"celsius": 300, "log10_per_second": {"r²SCAN+rVV10": 2.3, "CCSD(T) on a cluster": 0.9, "HSE06-D3(BJ)": 1.6, "rev-vdW-DF2": 3.0, "RPBE": null, "ωB97M-V": 1.4}, "spread_in_decades": 2.1}, {"celsius": 400, "log10_per_second": {"r²SCAN+rVV10": 3.8, "CCSD(T) on a cluster": 2.5, "HSE06-D3(BJ)": 3.1, "rev-vdW-DF2": 4.3, "RPBE": null, "ωB97M-V": 3.0}, "spread_in_decades": 1.8}]}]}, "states": {"about": "All of these are r²SCAN+rVV10's, unless a key names another method. An atom's number is its place in the cell, and a bonded neighbour is any atom within about 1.3 times the sum of the covalent radii, which at a saddle can be a mere contact. Energies count from the surface before the step, with any arriving gas far away. An imaginary wavenumber is from DFT's curvature along a direction that the optimiser's model gave, so its size is a lower limit. Stiff vibrations are the harmonic ones above 1300 cm⁻¹, of the atoms around the reacting bonds alone. A slab's gap and edges are those of the whole thin slab at its k-points, surface states and underside included, so they aren't the material's own. Where a molecule has no bound empty level, its LUMO is a state of its box. The dipole is the whole cell's, and is positive where its positive end is on top.", "in_order": [{"state": "the surface before the step", "is": "a minimum", "lengths_Å": {"O92–H93": 0.96}, "stiff_vibrations_per_cm": [3891], "bonded_neighbours_Å": {"O92": "H93 0.96, Si71 1.62", "H93": "O92 0.96"}, "bader_charges_e": {"O92": -1.44, "H93": 0.61}, "gap_eV": {"r²SCAN+rVV10": 6.22, "HSE06-D3(BJ)": 7.34}, "band_edges_from_the_vacuum_eV": {"r²SCAN+rVV10": {"highest_filled": -8.15, "lowest_empty": -1.93}, "HSE06-D3(BJ)": {"highest_filled": -9.09, "lowest_empty": -1.75}}, "dipole_e_Å": -0.49}, {"state": "the arriving gas", "is": "a molecule of SiC₅H₁₄O₂", "lengths_Å": {"Si102–O110": 1.64}, "bonded_neighbours_Å": {"Si102": "H103 1.48, O110 1.64, O118 1.64, C104 1.85", "O110": "C109 1.43, Si102 1.64"}, "bader_charges_e": {"Si102": 3.11, "O110": -1.42}, "homo_lumo_gap_eV": {"r²SCAN+rVV10": 6.63, "HSE06-D3(BJ)": 7.11}}, {"state": "the adsorbed complex", "is": "a minimum off the path, the lowest that was found with the gas whole, which may lie at another site", "energy_eV": -1.25, "lengths_Å": {"Si102–O110": 1.66, "O110–H101": 1.72, "O118–H93": 1.77}, "bonded_neighbours_Å": {"H93": "O92 0.98", "H101": "O100 0.99", "Si102": "H103 1.47, O118 1.65, O110 1.66, C104 1.85", "O110": "C109 1.44, Si102 1.66", "O118": "C117 1.44, Si102 1.65"}, "bader_charges_e": {"H93": 0.66, "H101": 0.66, "Si102": 3.1, "O110": -1.41, "O118": -1.42, "sum over the atoms from the gas": 0.08}, "gap_eV": {"r²SCAN+rVV10": 5.83, "HSE06-D3(BJ)": 6.87}, "dipole_e_Å": -0.23}, {"state": "the path's start", "is": "a minimum", "energy_eV": -0.97, "lengths_Å": {"H93–O110": 1.73, "Si102–O92": 3.54, "O92–H93": 0.98, "Si102–O110": 1.65}}, {"state": "the saddle", "is": "a saddle", "energy_eV": -0.07, "lengths_Å": {"H93–O110": 1.12, "Si102–O92": 2.07, "O92–H93": 1.31, "Si102–O110": 1.79}, "angles_deg": {"O92–H93–O110": 135, "Si102–O110–H93": 85, "H93–O92–Si102": 69, "O110–Si102–O92": 71}, "imaginary_wavenumber_per_cm": 617, "bonded_neighbours_Å": {"O92": "Si71 1.60, Si102 2.07", "H93": "O110 1.12", "Si102": "H103 1.47, O118 1.70, O110 1.79, O92 2.07, C104 1.85", "O110": "H93 1.12, C109 1.46, Si102 1.79"}, "bader_charges_e": {"O92": -1.57, "H93": 0.64, "Si102": 3.08, "O110": -1.33}, "gap_eV": {"r²SCAN+rVV10": 5.82, "HSE06-D3(BJ)": 6.85}, "dipole_e_Å": -0.15}, {"state": "the path's end", "is": "a minimum", "energy_eV": -1.25, "lengths_Å": {"H93–O110": 0.97, "Si102–O92": 1.63, "O92–H93": 6.21, "Si102–O110": 4.24}, "bonded_neighbours_Å": {"O92": "Si71 1.60, Si102 1.63", "H93": "O110 0.97", "Si102": "H103 1.48, O92 1.63, O118 1.67, C104 1.84", "O110": "H93 0.97, C109 1.42"}, "bader_charges_e": {"O92": -1.69, "H93": 0.59, "Si102": 3.12, "O110": -1.15}, "gap_eV": {"r²SCAN+rVV10": 4.64, "HSE06-D3(BJ)": 5.75}, "dipole_e_Å": -0.37}, {"state": "the surface after the step", "is": "a minimum", "lengths_Å": {"Si102–O92": 1.63}, "stiff_vibrations_per_cm": [1443, 1450, 2236, 3034, 3111, 3114], "bonded_neighbours_Å": {"O92": "Si71 1.60, Si102 1.63", "Si102": "H103 1.48, O92 1.63, O118 1.67, C104 1.85"}, "bader_charges_e": {"O92": -1.69, "Si102": 3.12}, "gap_eV": {"r²SCAN+rVV10": 5.66, "HSE06-D3(BJ)": 6.63}, "band_edges_from_the_vacuum_eV": {"r²SCAN+rVV10": {"highest_filled": -7.48, "lowest_empty": -1.82}, "HSE06-D3(BJ)": {"highest_filled": -8.22, "lowest_empty": -1.59}}, "dipole_e_Å": -0.43}, {"state": "the leaving gas", "is": "a molecule of C₂H₆O", "lengths_Å": {"H93–O110": 0.96}, "stiff_vibrations_per_cm": [1436, 1519, 2968, 2994, 3828], "bonded_neighbours_Å": {"H93": "O110 0.96", "O110": "H93 0.96, C109 1.43"}, "bader_charges_e": {"H93": 0.56, "O110": -1.11}, "homo_lumo_gap_eV": {"r²SCAN+rVV10": 6.35, "HSE06-D3(BJ)": 6.97}}]}, "structures": {"about": "Positions in Å of the reacting groups and the atoms that hold them, with the vacuum along +z. The slab is periodic in its plane, so two bonded atoms may be printed a cell apart. The minima and saddles are r²SCAN+rVV10's.", "the path's start": "Si71 10.34 0.65 14.48; O92 11.27 0.64 15.78; H93 11.90 1.33 16.05; Si102 12.39 3.19 17.96; H103 10.92 3.19 17.81; C104 12.94 2.34 19.50; H105 12.69 1.28 19.45; H106 12.46 2.76 20.38; H107 14.02 2.42 19.63; C108 15.13 2.57 15.40; C109 13.70 3.03 15.52; O110 13.08 2.42 16.68; H111 15.58 3.00 14.50; H112 15.18 1.48 15.32; H113 15.72 2.88 16.26; H114 13.64 4.12 15.61; H115 13.11 2.74 14.65; C116 14.42 6.54 17.54; C117 14.11 5.26 18.29; O118 12.79 4.79 17.92; H119 13.66 7.29 17.73; H120 14.48 6.36 16.47; H121 15.38 6.93 17.87; H122 14.85 4.49 18.06; H123 14.11 5.43 19.37", "the saddle": "Si71 10.34 0.66 14.50; O92 11.28 0.75 15.79; H93 12.52 1.16 15.80; Si102 11.50 2.36 17.08; H103 10.40 2.95 16.30; C104 11.19 1.27 18.53; H105 10.22 0.77 18.41; H106 11.18 1.82 19.47; H107 11.94 0.48 18.59; C108 15.27 2.44 15.40; C109 13.84 2.90 15.53; O110 13.08 1.96 16.35; H111 15.81 3.14 14.76; H112 15.33 1.45 14.95; H113 15.77 2.41 16.37; H114 13.77 3.87 16.01; H115 13.34 2.96 14.56; C116 13.54 5.47 18.60; C117 13.07 4.04 18.64; O118 12.01 3.86 17.69; H119 12.73 6.15 18.83; H120 13.94 5.73 17.62; H121 14.34 5.63 19.33; H122 13.89 3.35 18.40; H123 12.69 3.78 19.63", "the path's end": "Si71 10.32 0.80 14.51; O92 11.25 1.06 15.78; H93 17.11 3.06 16.06; Si102 12.40 1.50 16.83; H103 11.92 1.15 18.19; C104 14.00 0.68 16.43; H105 13.86 -0.40 16.33; H106 14.75 0.85 17.21; H107 14.43 1.07 15.50; C108 16.74 4.94 14.25; C109 15.94 4.51 15.45; O110 16.18 3.15 15.83; H111 16.53 5.98 14.00; H112 16.51 4.31 13.38; H113 17.81 4.85 14.44; H114 16.14 5.18 16.30; H115 14.87 4.56 15.24; C116 13.35 5.15 17.96; C117 13.51 3.66 17.78; O118 12.56 3.16 16.79; H119 12.34 5.41 18.29; H120 13.55 5.69 17.03; H121 14.06 5.50 18.71; H122 14.51 3.42 17.43; H123 13.32 3.15 18.73"}, "run_times": ["search for the step's paths with the learned potential PET-MAD and D3(BJ) (123 atoms): 5,003 s on 16 vCPUs (Intel Xeon).", "first guesses at the step's saddles with the learned potential PET-MAD and D3(BJ) (123 atoms): 675 s on 16 vCPUs (AMD EPYC).", "searches for saddles and their ends with a learned potential, and not DFT, 3 runs (123 atoms): 49 to 288 s each on one shared H100.", "turning groups about their bonds, with no energies: 4 s on 4 vCPUs (AMD EPYC).", "relaxations with a learned potential, and not DFT, 2 runs (114 to 123 atoms): 47 to 58 s each on one shared H100.", "checks of the proposed structures with the learned potential PET-MAD and D3(BJ), 2 runs (123 atoms): 58 to 401 s each on 8 vCPUs (AMD EPYC, Intel Xeon).", "r²SCAN+rVV10 relaxation in our DFT code, with the learned potential PET-MAD choosing the steps, 12 runs (101 to 123 atoms): 33 to 232 s each on 16 vCPUs (AMD EPYC, Intel Xeon).", "r²SCAN+rVV10 single point in our DFT code, with a search for lower electronic states, 15 runs (101 to 123 atoms): 41 to 193 s each on 16 vCPUs (AMD EPYC, Intel Xeon, Intel Xeon 6975P-C).", "r²SCAN+rVV10 relaxation of a molecule in our DFT code, with the learned potential PET-MAD choosing the steps, 3 runs (9 to 22 atoms): 20 to 34 s each on 8 vCPUs (AMD EPYC).", "r²SCAN+rVV10 single point of a molecule in our DFT code, with a search for lower electronic states, 3 runs (9 to 22 atoms): 28 to 39 s each on 8 vCPUs (AMD EPYC).", "r²SCAN+rVV10 search for saddles and their ends in our DFT code, with the learned potential PET-MAD choosing the steps (123 atoms): 2,306 s on 16 vCPUs (AMD EPYC).", "search for the lowest product with the learned potential PET-MAD and D3(BJ) (123 atoms): 561 s on 16 vCPUs (AMD EPYC).", "rev-vdW-DF2 single point in our DFT code, with a search for lower electronic states, 2 runs (101 to 114 atoms): 36 to 108 s each on 16 vCPUs (AMD EPYC).", "RPBE single point in our DFT code, with a search for lower electronic states, 2 runs (101 to 114 atoms): 19 to 35 s each on 16 vCPUs (AMD EPYC, Intel Xeon).", "HSE06-D3(BJ) single point in our DFT code, with a search for lower electronic states (114 atoms): 21 s on one H100.", "ωB97M-V single point in our DFT code, with a search for lower electronic states (114 atoms): 35 s on one H100.", "rev-vdW-DF2 single point of a molecule in our DFT code, with a search for lower electronic states, 2 runs (9 to 22 atoms): 37 to 39 s each on 8 vCPUs (AMD EPYC, Intel Xeon).", "RPBE single point of a molecule in our DFT code, with a search for lower electronic states, 2 runs (9 to 22 atoms): 20 to 21 s each on 8 vCPUs (AMD EPYC, Intel Xeon).", "HSE06-D3(BJ) single point of a molecule in our DFT code, with a search for lower electronic states (22 atoms): 13 s on one H200.", "ωB97M-V single point of a molecule in our DFT code, with a search for lower electronic states (22 atoms): 24 s on one H200.", "HSE06-D3(BJ) single point of a molecule in our DFT code, with a search for lower electronic states (9 atoms): 58 s on 8 vCPUs (Intel Xeon).", "ωB97M-V single point of a molecule in our DFT code, with a search for lower electronic states (9 atoms): 75 s on 8 vCPUs (Intel Xeon).", "HSE06-D3(BJ) single point in our DFT code, with a search for lower electronic states (101 atoms): 14 s on one H200.", "ωB97M-V single point in our DFT code, with a search for lower electronic states (101 atoms): 35 s on one H200.", "rev-vdW-DF2 single points on 4 structures in our DFT code, with a search for lower electronic states (123 atoms): 178 s on 16 vCPUs (AMD EPYC).", "RPBE single points on 4 structures in our DFT code, with a search for lower electronic states (123 atoms): 96 s on 16 vCPUs (AMD EPYC).", "HSE06-D3(BJ) single points on 4 structures in our DFT code, with a search for lower electronic states (123 atoms): 55 s on one H100.", "ωB97M-V single points on 4 structures in our DFT code, with a search for lower electronic states (123 atoms): 131 s on one H100.", "r²SCAN+rVV10 force constants by finite differences in our DFT code, 5 runs (101 to 123 atoms): 194 to 1,312 s each on 16 vCPUs (AMD EPYC).", "r²SCAN+rVV10 force constants by finite differences in our DFT code, 2 runs (9 to 22 atoms): 123 to 454 s each on 8 vCPUs (AMD EPYC, Intel Xeon).", "single points of a molecule or a capped cluster in HSE06-D3(BJ), ωB97M-V, r²SCAN+rVV10, in a triple-zeta basis, in our DFT code, 7 runs (6 to 28 atoms): 4 to 60 s each on 8 vCPUs (AMD EPYC, Intel Xeon).", "CCSD(T) of a molecule or a capped cluster in a triple-zeta basis, with MP2 in a quadruple-zeta one, in our DFT code, 2 runs (6 to 9 atoms): 14 to 26 s each on 8 vCPUs (Intel Xeon).", "CCSD(T) of a molecule or a capped cluster in a triple-zeta basis, with MP2 in a quadruple-zeta one, in our DFT code, 2 runs (19 to 22 atoms): 74 to 98 s each on 16 vCPUs (AMD EPYC).", "CCSD(T) of a molecule or a capped cluster in a triple-zeta basis, with MP2 in a quadruple-zeta one, in our DFT code, 3 runs (28 atoms): 76 to 206 s each on 32 vCPUs (Intel Xeon)."]}